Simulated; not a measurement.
{"title": "HF turning OH into H₂O, on hydroxylated MgO(111), with 13.1 bridging OH per nm²", "sort": "an anion's removal by an acid", "process": "chemical etching, by neutral molecules or atoms in a vacuum, with no ions, light or solvent", "equation": "*Mg + *OH + HF(g) → *Mg–F + H₂O(g)", "notation": "A star marks an atom that is bound to the rest of the solid, a dot a dangling bond, and (g) one molecule or atom in the gas.", "surface": "hydroxylated MgO(111), with 13.1 bridging OH per nm².", "molecules": ["HF, hydrogen fluoride"], "series": [{"series": "A molecule parts over two of the surface's atoms (the proton's relay: none; the surface: hydroxylated MgO(111), with 13.1 bridging OH per nm²; the atoms to which its halves are drawn: Mg and OH)", "what_changes": "the etchant", "here": "HF"}, {"series": "A molecule parts over two of the surface's atoms (the etchant: HF; the surface: hydroxylated MgO(111), with 13.1 bridging OH per nm²; the atoms to which its halves are drawn: Mg and OH)", "what_changes": "the proton's relay", "here": "none"}, {"series": "A molecule parts over two of the surface's atoms (the etchant: HF; the proton's relay: none; the atoms to which its halves are drawn: a cation and OH)", "what_changes": "the surface and its site", "here": "hydroxylated MgO(111), with 13.1 bridging OH per nm²; Mg and OH"}], "method": {"slab": "The slab was cut from the bulk crystal, with 3 layers of Mg, of which the lowest is held. Both its outer planes are of OH. For this record DFT relaxed all but the 36 held atoms of the slab's 108 (Mg₃₆H₂₄O₄₈), in a periodic cell of 10.28 by 10.28 Å at 120° (0.91 nm²) that is 22.5 Å high. The cell's sides and the held atoms' places were set beforehand, with our DFT code, another plane-wave PAW code.", "dft": "Plane-wave PAW DFT in VASP 6.6.1, with a cutoff of 500 eV, the Γ point alone, Gaussian smearing of 0.01 eV and a dipole correction. Each gas is one molecule in a box, at the same cutoff. The PAW datasets are VASP's F_GW_new, H_GW, Mg and O_GW_new, whose projectors are applied in real space on slabs. Structures were converged on r²SCAN+rVV10's own forces, to 0.03 eV/Å unless a doubt says otherwise, by our optimiser, in which a learned potential only chooses the next point. Each energy is then a single point from a fresh start, with its total moment held at a whole number. Where a closed shell on a slab had orbitals that polarise easily, or a narrow gap, a start with opposed moments was tried too, and a triplet if that won, if the gap was narrow or, in r²SCAN+rVV10, if one atom had filled and empty levels close together. A molecule with a small gap was tried at other total moments. Other methods began from r²SCAN+rVV10's moments, and on a slab kept an open shell's total. The lowest state is given, and that search can miss a lower one. The values in HSE06-D3(BJ), rev-vdW-DF2 and RPBE are such single points on r²SCAN+rVV10's structures, and not those methods' own minima or saddles. RPBE has no dispersion term, so can put a state that dispersion binds, as it does a large adsorbed molecule, far too high. Short launches in RPBE start each run, seed its spins, and print the charges of r²SCAN+rVV10's orbitals, which they then hold still. Their energies and forces, of which VASP can warn, aren't used. HSE06's exact exchange is on VASP's coarser grid (PRECFOCK = Fast), which by an estimate puts about 1% of such cases off by 0.02 to 0.05 eV, or over 10% of a small value.", "search": "Paths were searched with the potential PET-MAD (PET-MAD-S 1.6, learned from r²SCAN without spin), with D3(BJ) added. From 6 choices of reacting atoms it relaxed 128 poses with the bonds half made, tried to climb from 6 of them to saddles, and drove the bonds from 16 other starts, and found 19 paths, repeats included. The choices were of these sorts: over two bonded atoms; over two atoms that aren't bonded. 2 of the lowest paths were then tried in DFT. The record gives one that runs downhill from the gas if there is one, and otherwise the lowest, preferring those without side reactions. Each saddle has a negative curvature in DFT, and was followed down on both sides. A lower path, or another reaction altogether, may exist. Any barrier between the gas and the path's start wasn't searched for in DFT. Beside those counts, a second search from 26 new starts, with another learned potential, offered DFT one further path. The lowest product was also sought by a second search, from new starts.", "zero_point_terms": "They are harmonic, from the vibrations of 19 atoms at and around the reacting bonds, with all the others held. DFT's are from central differences of 0.03 Å, which soften the turning of an X–H, so that a free H₂'s or HF's reads up to about 200i cm⁻¹. "}, "known_errors": ["This sort of step hasn't been checked against measurements. Where 17 saddles from the same search were set against experiments, mostly for small molecules on silicon and metals, r²SCAN+rVV10's energy from the gas was off by 0.38 eV on average (70% of their mean size), and too low in 16. These checks, and any counts of repeated searches, are from calculations in our DFT code, another code. The quickest 26 of 28 steps that were searched afresh in both codes had the same sort of outcome, though in one a search found only a part of the path. Their r²SCAN+rVV10 barriers and other energies differed by a mean 0.018 eV (under 2%), and by at most 0.05 eV but for two reaction energies (0.13 and 0.28 eV), whose searches probably found different products. The other 2 weren't compared.", "In a random 44 steps with a whole barrier, a harder search from another seed moved that by a mean 0.04 eV (3%), and lowered no highest saddle by over 0.05 eV, but in two it found only a barrier 0.3 or 0.5 eV (5 or 48%) higher. Of eight with a partial or stray path, it lowered one by 1.05 eV (75% of those barriers' mean). Of 11 with no barrier, it gave a saddle in one. ", "Energies are electronic ones, extrapolated to no smearing, with no zero-point, thermal or entropy terms and no spin–orbit coupling. They hold for this slab and coverage, and the slab's size wasn't varied for this case."], "doubts": ["Some of these results are doubtful; see the notes after them."], "reacting_bonds": {"mechanism_searched": "The molecule's F goes to Mg. Its H goes to OH, which leaves as H₂O.", "site_and_mechanism": "over two bonded atoms", "bonds_to_form": ["Mg73–F109", "O85–H110"], "bonds_to_break": ["F109–H110"], "bonds_free_to_break_or_stay": ["O85–Mg73", "O85–Mg74", "O85–Mg83"]}, "outcome": "One saddle was found on the path.", "values": [{"quantity": "barrier", "definition": "The energy of the saddle less that of the path's start.", "eV": {"r²SCAN+rVV10": 1.28, "HSE06-D3(BJ)": 1.16, "rev-vdW-DF2": 1.06, "RPBE": 0.75}, "agreement": "The slab's 3 methods with dispersion span 0.22 eV, or 17% of r²SCAN+rVV10's value.", "zero_point_term_to_add_eV": {"r²SCAN+rVV10": -0.01}}, {"quantity": "saddle's energy from the gas", "definition": "The energy of the saddle less that of the reactants apart. It's negative where the saddle lies below the gas's level.", "eV": {"r²SCAN+rVV10": 0.39, "HSE06-D3(BJ)": 0.31, "rev-vdW-DF2": 0.22, "RPBE": 0.19}, "agreement": "The slab's 3 methods with dispersion agree on the sign, and span 0.17 eV, or 44% of r²SCAN+rVV10's value. RPBE, without dispersion, has the same sign as r²SCAN+rVV10.", "zero_point_term_to_add_eV": {"r²SCAN+rVV10": 0.06}}, {"quantity": "reverse barrier", "definition": "The energy of the saddle less that of the path's end.", "eV": {"r²SCAN+rVV10": 1.95, "HSE06-D3(BJ)": 1.79, "rev-vdW-DF2": 1.71, "RPBE": 1.52}, "agreement": "The slab's 3 methods with dispersion span 0.24 eV, or 12% of r²SCAN+rVV10's value.", "zero_point_term_to_add_eV": {"r²SCAN+rVV10": -0.04}}, {"quantity": "adsorption energy", "definition": "The energy of the path's start less that of the reactants apart. It's negative where the gas binds, before it reacts. Only places near the reacting sites were searched.", "eV": {"r²SCAN+rVV10": -0.9, "HSE06-D3(BJ)": -0.85, "rev-vdW-DF2": -0.85, "RPBE": -0.55}, "agreement": "The slab's 3 methods with dispersion agree on the sign, and span 0.05 eV, or 6% of r²SCAN+rVV10's value. RPBE, without dispersion, has the same sign as r²SCAN+rVV10.", "zero_point_term_to_add_eV": {"r²SCAN+rVV10": 0.06}}, {"quantity": "reaction energy", "definition": "The energy of the products apart less that of the reactants apart. It's negative where the step releases energy. The surface after was relaxed from this path's end, and may not be in its lowest form.", "eV": {"r²SCAN+rVV10": -0.94, "HSE06-D3(BJ)": -0.87, "rev-vdW-DF2": -0.92, "RPBE": -1.05}, "agreement": "The slab's 3 methods with dispersion agree on the sign, and span 0.07 eV, or 7% of r²SCAN+rVV10's value. RPBE, without dispersion, has the same sign as r²SCAN+rVV10.", "zero_point_term_to_add_eV": {"r²SCAN+rVV10": 0.02}}, {"quantity": "reaction energy before anything leaves", "definition": "The energy of the path's end less that of the reactants apart.", "eV": {"r²SCAN+rVV10": -1.57, "HSE06-D3(BJ)": -1.49, "rev-vdW-DF2": -1.49, "RPBE": -1.33}, "agreement": "The slab's 3 methods with dispersion agree on the sign, and span 0.08 eV, or 5% of r²SCAN+rVV10's value. RPBE, without dispersion, has the same sign as r²SCAN+rVV10.", "zero_point_term_to_add_eV": {"r²SCAN+rVV10": 0.1}}, {"quantity": "desorption energy of what leaves", "definition": "The energy of the products apart less that of the path's end. It includes the surface's relaxation afterwards, and no barrier to it was searched for.", "eV": {"r²SCAN+rVV10": 0.63, "HSE06-D3(BJ)": 0.61, "rev-vdW-DF2": 0.57, "RPBE": 0.28}, "agreement": "The slab's 3 methods with dispersion agree on the sign, and span 0.06 eV, or 10% of r²SCAN+rVV10's value. RPBE, without dispersion, has the same sign as r²SCAN+rVV10.", "zero_point_term_to_add_eV": {"r²SCAN+rVV10": -0.08}}], "rate_constants": {"about": "log₁₀ of rates in s⁻¹ over one saddle at one site, by harmonic transition-state theory. Each takes its method's energies, and r²SCAN+rVV10's quantum vibrations of the atoms that the zero-point terms cover, with those under 50 cm⁻¹ raised to that. The spread is that of the methods with dispersion. It isn't the whole error, since tunnelling, other paths, anharmonic motion and the other atoms' entropy are left out. None is given where a barrier is too low for the theory, or from a molecule that the method binds by under 3kT. They haven't been checked against measurements, and aren't rates of growth or etching.", "tables": [{"of": "From the gas over the saddle. It's for a free site and an ideal gas at 1 Torr, and holds while adsorbed molecules mostly desorb again. None is given where they would mostly fill the site.", "rates": [{"celsius": 250, "log10_per_second": {"r²SCAN+rVV10": -0.7, "HSE06-D3(BJ)": 0.0, "rev-vdW-DF2": 0.9, "RPBE": 1.1}, "spread_in_decades": 1.6}, {"celsius": 600, "log10_per_second": {"r²SCAN+rVV10": 1.0, "HSE06-D3(BJ)": 1.4, "rev-vdW-DF2": 1.9, "RPBE": 2.1}, "spread_in_decades": 0.9}]}, {"of": "From the path's start over the saddle. The molecule can desorb instead, so this doesn't rank gases by how readily they react.", "rates": [{"celsius": 25, "log10_per_second": {"r²SCAN+rVV10": -8.7, "HSE06-D3(BJ)": -6.6, "rev-vdW-DF2": -5.0, "RPBE": 0.4}, "spread_in_decades": 3.7}, {"celsius": 250, "log10_per_second": {"r²SCAN+rVV10": 0.8, "HSE06-D3(BJ)": 2.0, "rev-vdW-DF2": 2.9, "RPBE": 6.0}, "spread_in_decades": 2.1}, {"celsius": 600, "log10_per_second": {"r²SCAN+rVV10": 5.8, "HSE06-D3(BJ)": 6.5, "rev-vdW-DF2": 7.1, "RPBE": 8.9}, "spread_in_decades": 1.3}]}, {"of": "Backwards from the path's end over the saddle. The molecule can desorb instead, so this doesn't rank gases by how readily they react.", "rates": [{"celsius": 25, "log10_per_second": {"r²SCAN+rVV10": -19.8, "HSE06-D3(BJ)": -17.0, "rev-vdW-DF2": -15.7, "RPBE": -12.4}, "spread_in_decades": 4.1}, {"celsius": 250, "log10_per_second": {"r²SCAN+rVV10": -5.8, "HSE06-D3(BJ)": -4.3, "rev-vdW-DF2": -3.5, "RPBE": -1.6}, "spread_in_decades": 2.3}, {"celsius": 600, "log10_per_second": {"r²SCAN+rVV10": 1.5, "HSE06-D3(BJ)": 2.5, "rev-vdW-DF2": 2.9, "RPBE": null}, "spread_in_decades": 1.4}]}]}, "notes": ["A separate search over sites and conformers found no product of this equation alone that lies more than 0.05 eV below this path's.", "The first search's path had its top at +0.39 eV from the reactants apart in r²SCAN+rVV10, and a saddle at which none of the step's bonds was clearly changing. So the search was repeated from another seed. That gave no path, so this record gives the first."], "states": {"about": "All of these are r²SCAN+rVV10's, unless a key names another method. An atom's number is its place in the cell, and a bonded neighbour is any atom within about 1.3 times the sum of the covalent radii, which at a saddle can be a mere contact. Energies count from the surface before the step, with any arriving gas far away. An imaginary wavenumber is from DFT's curvature along a direction that the optimiser's model gave, so its size is roughly a lower limit. Stiff vibrations are the harmonic ones above 1300 cm⁻¹, of the atoms around the reacting bonds alone. A slab's gap and edges are those of the whole thin slab at its k-points, surface states and underside included, so they aren't the material's own. Where a molecule has no bound empty level, its LUMO is a state of its box. The dipole is the whole cell's, and is positive where its positive end is on top. Bader's charges are from VASP's smooth valence density, in basins that critic2 found, and in tests lay up to 0.23 e from those of our DFT code (about 6% of Si's, and 10% of H's). ", "in_order": [{"state": "the surface before the step", "is": "a minimum", "lengths_Å": {"O85–Mg73": 2.01, "O85–Mg74": 2.01, "O85–Mg83": 2.01}, "stiff_vibrations_per_cm": [3910], "bonded_neighbours_Å": {"Mg73": "O85 2.01, O96 2.01, O88 2.01, O64 2.10, O61 2.10, O65 2.10", "Mg74": "O86 2.01, O89 2.01, O85 2.01, O69 2.10, O62 2.10, O65 2.10", "Mg83": "O94 2.01, O85 2.01, O95 2.01, O61 2.10, O62 2.10, O71 2.10", "O85": "H97 0.95, Mg73 2.01, Mg83 2.01, Mg74 2.01"}, "bader_charges_e": {"Mg73": 1.67, "Mg74": 1.67, "Mg83": 1.67, "O85": -1.45}, "gap_eV": {"r²SCAN+rVV10": 3.23, "HSE06-D3(BJ)": 3.8}, "band_edges_from_the_vacuum_eV": {"r²SCAN+rVV10": {"highest_filled": -3.82, "lowest_empty": -0.59}, "HSE06-D3(BJ)": {"highest_filled": -4.52, "lowest_empty": -0.72}}, "dipole_e_Å": 0.01}, {"state": "the arriving gas", "is": "a molecule of HF", "lengths_Å": {"F109–H110": 0.92}, "stiff_vibrations_per_cm": [4055], "bonded_neighbours_Å": {"F109": "H110 0.92", "H110": "F109 0.92"}, "bader_charges_e": {"F109": -0.77, "H110": 0.77}, "homo_lumo_gap_eV": {"r²SCAN+rVV10": 9.72, "HSE06-D3(BJ)": 10.73}}, {"state": "the path's start", "is": "a minimum", "energy_eV": -0.9, "lengths_Å": {"Mg73–F109": 3.27, "O85–H110": 1.38, "F109–H110": 1.03, "O85–Mg73": 2.18, "O85–Mg74": 2.11, "O85–Mg83": 2.12}, "stiff_vibrations_per_cm": [1369, 2168, 3680], "bonded_neighbours_Å": {"Mg73": "O96 2.01, O88 2.01, O65 2.07, O61 2.07, O64 2.08, O85 2.18", "Mg74": "O89 2.00, O86 2.02, O65 2.07, O69 2.07, O62 2.10, O85 2.11", "Mg83": "O94 2.00, O95 2.02, O61 2.06, O71 2.07, O62 2.09, O85 2.12", "O85": "H97 0.97, Mg74 2.11, Mg83 2.12, Mg73 2.18", "F109": "H110 1.03", "H110": "F109 1.03"}, "bader_charges_e": {"Mg73": 1.67, "Mg74": 1.67, "Mg83": 1.67, "O85": -1.43, "F109": -0.82, "H110": 0.72, "sum over the atoms from the gas": -0.1}, "gap_eV": {"r²SCAN+rVV10": 3.28, "HSE06-D3(BJ)": 3.83}, "dipole_e_Å": -0.61}, {"state": "the saddle", "is": "a saddle", "energy_eV": 0.39, "lengths_Å": {"Mg73–F109": 3.22, "O85–H110": 1.04, "F109–H110": 1.42, "O85–Mg73": 3.94, "O85–Mg74": 3.42, "O85–Mg83": 3.42}, "angles_deg": {"H110–F109–Mg73": 87, "O85–Mg73–F109": 38, "F109–H110–O85": 179, "Mg73–O85–H110": 56, "Mg74–O85–H110": 98, "Mg83–O85–H110": 98}, "stiff_vibrations_per_cm": [1689, 2464, 3820], "bonded_neighbours_Å": {"Mg73": "O96 1.98, O88 1.98, O64 1.98, O65 2.06, O61 2.06", "Mg74": "O89 1.98, O86 1.98, O69 1.98, O62 2.05, O65 2.05", "Mg83": "O94 1.98, O95 1.98, O71 1.98, O62 2.05, O61 2.05", "O85": "H97 0.96, H110 1.04", "F109": "none", "H110": "O85 1.04"}, "bader_charges_e": {"Mg73": 1.65, "Mg74": 1.65, "Mg83": 1.65, "O85": -1.34, "F109": -0.83, "H110": 0.69}, "gap_eV": {"r²SCAN+rVV10": 3.26, "HSE06-D3(BJ)": 3.82}, "dipole_e_Å": -0.95}, {"state": "the path's end", "is": "a minimum", "energy_eV": -1.57, "lengths_Å": {"Mg73–F109": 2.02, "O85–H110": 0.98, "F109–H110": 1.68, "O85–Mg73": 4.52, "O85–Mg74": 3.74, "O85–Mg83": 3.74}, "stiff_vibrations_per_cm": [1648, 3418, 3835], "bonded_neighbours_Å": {"Mg73": "O88 2.00, O96 2.00, O64 2.08, O61 2.09, O65 2.09, F109 2.02", "Mg74": "O86 2.00, O89 2.01, O69 2.07, O65 2.08, O62 2.08, F109 2.03", "Mg83": "O95 2.00, O94 2.01, O71 2.07, O61 2.08, O62 2.08, F109 2.02", "O85": "H97 0.96, H110 0.98", "F109": "Mg73 2.02, Mg83 2.02, Mg74 2.03", "H110": "O85 0.98"}, "bader_charges_e": {"Mg73": 1.67, "Mg74": 1.67, "Mg83": 1.67, "O85": -1.3, "F109": -0.88, "H110": 0.68}, "gap_eV": {"r²SCAN+rVV10": 3.29, "HSE06-D3(BJ)": 3.87}, "dipole_e_Å": -0.23, "other_bonds_since_the_reactants": "Mg74–F109 and Mg83–F109 formed"}, {"state": "the surface after the step", "is": "a minimum", "lengths_Å": {"Mg73–F109": 1.99}, "bonded_neighbours_Å": {"Mg73": "F109 1.99, O96 2.01, O88 2.01, O61 2.09, O65 2.09, O64 2.09", "Mg74": "F109 1.99, O89 2.01, O86 2.01, O62 2.09, O65 2.09, O69 2.09", "Mg83": "F109 1.99, O94 2.01, O95 2.01, O62 2.09, O61 2.09, O71 2.09", "F109": "Mg83 1.99, Mg73 1.99, Mg74 1.99"}, "bader_charges_e": {"Mg73": 1.67, "Mg74": 1.67, "Mg83": 1.67, "F109": -0.88}, "gap_eV": {"r²SCAN+rVV10": 3.29, "HSE06-D3(BJ)": 3.86}, "band_edges_from_the_vacuum_eV": {"r²SCAN+rVV10": {"highest_filled": -4.11, "lowest_empty": -0.82}, "HSE06-D3(BJ)": {"highest_filled": -4.82, "lowest_empty": -0.95}}, "dipole_e_Å": -0.13, "other_bonds_since_the_reactants": "Mg74–F109 and Mg83–F109 formed"}, {"state": "the leaving gas", "is": "a molecule of H₂O", "lengths_Å": {"O85–H110": 0.96}, "stiff_vibrations_per_cm": [1635, 3779, 3882], "bonded_neighbours_Å": {"O85": "H97 0.96, H110 0.96", "H110": "O85 0.96"}, "bader_charges_e": {"O85": -1.23, "H110": 0.61}, "homo_lumo_gap_eV": {"r²SCAN+rVV10": 7.19, "HSE06-D3(BJ)": 7.96}}]}, "structures": {"about": "Positions in Å of the reacting groups and the atoms that hold them, with the vacuum along +z. The minima and saddles are r²SCAN+rVV10's. The slab is periodic in its plane, so two bonded atoms may be printed a cell apart.", "the path's start": "O61 -2.57 4.46 11.65; O62 -2.57 7.41 11.67; O64 0.00 2.96 11.63; O65 -0.01 5.93 11.65; O69 0.00 8.90 11.65; O71 -5.14 5.93 11.65; Mg73 -0.86 4.44 12.82; Mg74 -0.82 7.42 12.83; Mg83 -3.45 5.90 12.83; O85 -1.74 5.98 14.08; O86 -1.71 8.85 13.94; O88 0.82 4.46 13.91; O89 0.86 7.41 13.92; O94 -4.28 4.44 13.92; O95 -4.24 7.39 13.94; O96 -1.71 3.00 13.91; H97 -2.19 6.72 14.52; F109 -1.05 4.79 16.06; H110 -1.34 5.30 15.22", "the saddle": "O61 -2.55 4.49 11.66; O62 -2.55 7.38 11.66; O64 0.01 2.94 11.60; O65 -0.04 5.93 11.66; O69 0.01 8.92 11.63; O71 -5.17 5.93 11.63; Mg73 -0.80 4.34 12.73; Mg74 -0.81 7.50 12.74; Mg83 -3.53 5.93 12.74; O85 -2.06 6.51 15.77; O86 -1.71 8.83 13.91; O88 0.79 4.47 13.91; O89 0.78 7.39 13.92; O94 -4.22 4.50 13.92; O95 -4.23 7.37 13.91; O96 -1.70 3.03 13.91; H97 -2.21 6.77 16.69; F109 -0.83 4.39 15.96; H110 -1.54 5.61 15.86", "the path's end": "O61 -2.57 4.45 11.65; O62 -2.57 7.41 11.64; O64 0.00 2.96 11.65; O65 -0.01 5.93 11.65; O69 0.00 8.90 11.64; O71 -5.14 5.93 11.64; Mg73 -0.86 4.44 12.84; Mg74 -0.85 7.42 12.83; Mg83 -3.44 5.93 12.83; O85 -2.35 7.04 16.23; O86 -1.72 8.86 13.92; O88 0.83 4.46 13.92; O89 0.82 7.40 13.92; O94 -4.26 4.47 13.92; O95 -4.25 7.40 13.92; O96 -1.71 2.99 13.92; H97 -2.03 6.48 16.94; F109 -1.72 5.94 13.89; H110 -2.09 6.58 15.40"}, "notes_on_the_results": {"doubts": ["At the saddle none of the step's own bonds is clearly forming or breaking: each is either well beyond a bond's length or little changed by the unstable mode, in which O85 moves most. So it's either a very loose saddle or that of another motion on the way, such as a group's turning. Values that rest on it are this path's, and a better path may lie lower."]}, "run_times": ["search for the step's paths with the learned potential PET-MAD and D3(BJ), 2 runs (110 atoms): 984 to 1,650 s each on 16 vCPUs (AMD EPYC).", "starts for a second search with the learned potential PET-MAD and D3(BJ), 2 runs (110 atoms): 144 to 210 s each on 8 vCPUs (AMD EPYC).", "searches for saddles and their ends with a learned potential, and not DFT, 2 runs (110 atoms): 42 to 45 s each on one shared H100.", "single points on a second search's paths with the learned potential PET-MAD and D3(BJ) (110 atoms): 54 s on 4 vCPUs (Intel Xeon).", "r²SCAN+rVV10 relaxation in VASP, with the learned potential PET-MAD choosing the steps, 9 runs (107 to 110 atoms): 146 to 442 s each on 32 vCPUs (AMD EPYC, Intel Xeon).", "r²SCAN+rVV10 single point in VASP, after a rough start in RPBE, 12 runs (107 to 110 atoms): 155 to 263 s each on 32 vCPUs (AMD EPYC, Intel Xeon).", "r²SCAN+rVV10 relaxation of a molecule in VASP, with the learned potential PET-MAD choosing the steps, 3 runs (2 to 3 atoms): 86 to 122 s each on 8 vCPUs (AMD EPYC).", "r²SCAN+rVV10 single point of a molecule in VASP, after a rough start in RPBE, 3 runs (2 to 3 atoms): 88 to 120 s each on 8 vCPUs (AMD EPYC).", "r²SCAN+rVV10 search for saddles and their ends in VASP, with the learned potential PET-MAD choosing the steps, 2 runs (110 atoms): 5,877 to 8,244 s each on 32 vCPUs (AMD EPYC, Intel Xeon).", "search for the lowest product with the learned potential PET-MAD and D3(BJ) (110 atoms): 238 s on 16 vCPUs (AMD EPYC).", "first guesses at the step's saddles with the learned potential PET-MAD and D3(BJ) (110 atoms): 263 s on 16 vCPUs (AMD EPYC).", "relaxations with a learned potential, and not DFT (107 atoms): 15 s on one shared H100.", "checks of the proposed structures with the learned potential PET-MAD and D3(BJ) (110 atoms): 28 s on 8 vCPUs (AMD EPYC).", "relaxations with the learned potential PET-MAD and D3(BJ) (107 atoms): 33 s on 8 vCPUs (AMD EPYC).", "rev-vdW-DF2 single point of a molecule in VASP, after a rough start in RPBE, 3 runs (2 to 3 atoms): 33 to 51 s each on 8 vCPUs (AMD EPYC).", "RPBE single point of a molecule in VASP, after a rough start in RPBE, 3 runs (2 to 3 atoms): 20 to 22 s each on 8 vCPUs (AMD EPYC).", "HSE06-D3(BJ) single point of a molecule in VASP, after a rough start in RPBE, 3 runs (2 to 3 atoms): 27 to 30 s each on 8 vCPUs (AMD EPYC).", "rev-vdW-DF2 single point in VASP, after a rough start in RPBE, 7 runs (107 to 110 atoms): 89 to 122 s each on 16 vCPUs (AMD EPYC, Intel Xeon).", "RPBE single point in VASP, after a rough start in RPBE, 7 runs (107 to 110 atoms): 79 to 155 s each on 16 vCPUs (AMD EPYC, Intel Xeon).", "HSE06-D3(BJ) single point in VASP, after a rough start in RPBE, 7 runs (107 to 110 atoms): 183 to 248 s each on 32 vCPUs (AMD EPYC, Intel Xeon).", "r²SCAN+rVV10 force constants by finite differences in VASP, 7 runs (107 to 110 atoms): 2,789 to 6,743 s each on 32 vCPUs (AMD EPYC, Intel Xeon).", "r²SCAN+rVV10 force constants by finite differences in VASP, 3 runs (2 to 3 atoms): 263 to 597 s each on 8 vCPUs (AMD EPYC)."]}